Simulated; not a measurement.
{"formula": "Hf3Mo2Pd", "space_group": "Cmmm", "property": "relaxed structure and formation energy", "method": {"name": "r²SCAN", "program": "dft", "known_error": "On alloys and other crystals with few anions or none in our tests, it missed measured formation enthalpies by 0.05 eV per atom and volumes by 1.5% on average. Its competing phases and elements may have used any of our builds. Put on one zero, their energies agreed within 0.13 meV per atom in nine of ten, but about one magnetic run in fifty ended in another state."}, "notes": ["A learned potential took the relaxation's first steps, and DFT finished it. No distortion of lower symmetry was looked for, except any that an order of spins or orbitals brings, so the crystal may be unstable against one.", "The values with spin–orbit coupling rest on a further run, with no atom moved. All the others leave it out.", "The hull is built from a list of measured and predicted phases of these elements, in the same method. Most of those were relaxed by a learned potential and then loosely by DFT, which in a few left the potential's cell as it was.", "In our tests the cohesive energies of 22 transition metals missed by 0.4 eV per atom on average, and a compound carries its elements' errors in proportion.", "The states at the Fermi level are averaged over about 0.1 eV.", "A label such as Hf1 counts that element's sites, in the structure's order.", "The formation energy is relative to hcp Hf, bcc Mo and fcc Pd (ferromagnetic in r²SCAN, unlike the real metal; the moments lower that metal by about 10 meV per Pd atom).", "Our list of phases has no other structure of this formula, so none was compared."], "structure": {"cell": {"a": 4.744, "b": 13.812, "c": 3.302}, "sites": [["Hf", "2a", 0, 0, 0], ["Hf", "4i", 0, 0.3298, 0], ["Mo", "4j", 0, 0.1651, 0.5], ["Pd", "2c", 0.5, 0, 0.5]], "relaxed_in": "r²SCAN", "before_relaxation": {"source": "a calculated one from the Alexandria database", "space_group": "Cmmm", "cell": {"a": 4.755, "b": 13.907, "c": 3.307}, "sites": [["Hf", "2a", 0, 0, 0], ["Hf", "4i", 0, 0.3302, 0], ["Mo", "4j", 0, 0.1654, 0.5], ["Pd", "2c", 0.5, 0, 0.5]]}}, "values": {"formation_energy_eV_per_atom": -0.275, "energy_above_hull_meV_per_atom": 69, "cohesive_energy_eV_per_atom": 6.02, "band_gap_eV": 0.0, "states_at_fermi_level_per_eV_per_atom": 1.01, "unenhanced_sommerfeld_coefficient_mJ_per_K2_per_mol_of_atoms": 2.38, "density_g_per_cm3": 12.8, "volume_Å3_per_atom": 18.03, "magnetic_order": "none", "formation_energy_with_spin_orbit_eV_per_atom": -0.28, "band_gap_with_spin_orbit_eV": 0.0, "states_at_fermi_level_with_spin_orbit_per_eV_per_atom": 1.01, "dimensions_of_bonding": 3, "is_polar": false, "nearest_neighbours_Å": {"Hf–Mo": 2.81, "Hf–Pd": 2.87}, "neighbours": {"Hf1": "4 Mo at 2.82 Å, 4 Pd at 2.89 Å and 6 Hf (2 at 3.30 and 4 at 3.34 Å)", "Hf2": "6 Mo (2 at 2.81 and 4 at 2.89 Å), 2 Pd at 2.87 Å and 6 Hf (2 at 3.24, 2 at 3.30 and 2 at 3.34 Å)", "Mo": "8 Hf (2 at 2.81, 2 at 2.82 and 4 at 2.89 Å), 2 Pd at 3.29 Å and 4 Mo (2 at 3.30 and 2 at 3.34 Å)", "Pd": "8 Hf (4 at 2.87 and 4 at 2.89 Å), 4 Mo at 3.29 Å and 2 Pd at 3.30 Å"}, "lowest_mixture_of_other_formulas": [{"formula": "Hf2MoPd", "space_group": "P4/mmm", "share_of_atoms": 0.667, "formation_energy_eV_per_atom": -0.454, "structure_is_from": "OQMD"}, {"formula": "HfMo2", "space_group": "Fd-3m", "share_of_atoms": 0.25, "formation_energy_eV_per_atom": -0.166, "structure_is_from": "the Materials Project"}, {"formula": "Hf", "share_of_atoms": 0.083}], "energy_above_that_mixture_meV_per_atom": 69}, "notes_on_the_results": {"notes": ["No lower state came from starting with parallel or opposed spins."]}, "run_times": {"relaxation_and_ground_state": ["The learned potential PET-MAD, first guess at the structure, which DFT may not use (6 atoms): 9 s on 4 vCPUs (AMD EPYC).", "r²SCAN single point, 20 runs: from 10 s (6 atoms, 336 k-points, light settings) to 37 s (12 atoms, 160 k-points, spin-polarised, light settings) on 4 vCPUs (AMD EPYC), summing to 7.7 min.", "r²SCAN single point (12 atoms, 168 k-points, spin-polarised, light settings): 17 s on 16 vCPUs (AMD EPYC).", "r²SCAN relaxation (6 atoms, 336 k-points, 6 steps): 21 s on 4 vCPUs (AMD EPYC).", "r²SCAN relaxation (6 atoms, 864 k-points, 5 steps): 14 s on 16 vCPUs (AMD EPYC).", "r²SCAN single point with band energies (6 atoms, 384 k-points, bands at 318 k-points): 8 s on 16 vCPUs (AMD EPYC).", "r²SCAN single point with density of states (6 atoms, 243 k-points, 1,944-point k-mesh for the density of states): 20 s on 4 vCPUs (AMD EPYC).", "r²SCAN+SOC single point with density of states (6 atoms, 243 k-points, 1,944-point k-mesh for the density of states): 30 s on 16 vCPUs (AMD EPYC).", "Together these used 52 vCPU-minutes."]}}